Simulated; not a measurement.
{"formula": "C12H8Br2O", "space_group": "Ccc2", "property": "orbital make-up of the electronic states", "method": {"name": "r²SCAN+rVV10, with Löwdin's projections of the states", "program": "our DFT code", "known_error": "In our tests on 61 crystals, our DFT code and VASP agreed within 0.05 eV on a centre and 1 point on a share nine times in ten, but another choice of orbitals often changes a share by 10 to 60% of itself, and typically moves a centre by 0.1 eV, or by 0.3 for an early metal's d and 0.7 for a metal's p."}, "notes": ["Our DFT code projects the states on free atoms' orbitals, made orthogonal by Löwdin's method, and our own script averages over energy, so counts and shares are approximate.", "A shell's centre is the mean energy of the middle 80% of its filled states, over all its element's atoms, and its marks are the means around their 10% and 90% points. Its count includes its share of the bonds, so a formally empty shell has one too.", "Energies are from the valence-band top, and states are counted down to −12 eV. A shell may have gaps between its marks, so its centre is a mean and needn't be a level. Weight in a distant band can pull a mark far out, and the centre too.", "The shares of the highest filled and the lowest empty state are means over any states that are degenerate with them. Those within 0.3 eV can differ, since a flatter band nearby can outweigh that state.", "The rest of the states lies in shells that aren't named, such as most elements' outer s, or in no orbital, as between the atoms.", "These states are calculated without spin–orbit coupling, which would split Br 4p.", "The remaining notes are on the crystal's structure and ground state.", "In a crystal of molecules, the gap in r²SCAN+rVV10 was typically 35 to 45% narrower than by G₀W₀ in our tests."], "caution": "Some of these results are doubtful; see the notes after them.", "structure": {"cell": {"a": 7.286, "b": 26.495, "c": 5.613}, "sites": [["C", "8d", 0.1581, 0.15, 0], ["C", "8d", 0.1639, 0.198, 0.1001], ["C", "8d", 0.17, 0.3359, 0.437], ["C", "8d", 0.1779, 0.384, 0.3384], ["C", "8d", 0.2367, 0.1096, 0.1193], ["C", "8d", 0.2504, 0.2047, 0.3187], ["H", "8d", 0.0904, 0.1442, 0.8308], ["H", "8d", 0.1042, 0.3298, 0.6077], ["H", "8d", 0.099, 0.2293, 0.0094], ["H", "8d", 0.1176, 0.4157, 0.4313], ["O", "4c", 0.25, 0.25, 0.4397], ["Br", "8d", 0.2263, 0.045, 0.9738]], "relaxed_in": "r²SCAN+rVV10", "starting_structure": "a measured one from the Crystallography Open Database"}, "values": {"filled_shells": {"C 2p": {"electrons_per_atom": 2.8, "centre_eV": -5.04, "lower_mark_eV": -9.8, "upper_mark_eV": -1.2}, "H 1s": {"electrons_per_atom": 0.7, "centre_eV": -6.12, "lower_mark_eV": -10.2, "upper_mark_eV": -3.5}, "O 2p": {"electrons_per_atom": 4.3, "centre_eV": -5.32, "lower_mark_eV": -10.0, "upper_mark_eV": -1.3}, "Br 4p": {"electrons_per_atom": 5.0, "centre_eV": -2.31, "lower_mark_eV": -5.4, "upper_mark_eV": -0.8}}, "shares_within_0.3_eV_of_the_valence_band_top_percent": {"C 2p": 60, "Br 4p": 23, "O 2p": 16, "the rest": 1}, "shares_within_0.3_eV_of_the_conduction_band_bottom_percent": {"C 2p": 89, "Br 4p": 1, "H 1s": 1, "the rest": 9}, "shares_of_the_highest_filled_state_percent": {"C 2p": 58, "Br 4p": 25, "O 2p": 15, "the rest": 1}, "shares_of_the_lowest_empty_state_percent": {"C 2p": 87, "Br 4p": 3, "H 1s": 1, "the rest": 9}}, "ground_state": {"method": "r²SCAN+rVV10", "program": "our DFT code", "energy_above_hull_meV_per_atom": 232, "magnetic_order": "none"}, "notes_on_the_results": {"notes": ["What a shell has below the lowest energy that is counted, as in the 2s bands of N, O and F, is left out, so its count can be short. That limit may run through a band here, so the marks and centres of H 1s may depend on it.", "The remaining notes are on the crystal's structure and ground state.", "Its volume ends 8% smaller than in the measured structure from which it began. The calculation leaves out thermal and zero-point expansion."]}, "run_times": {"this_property": ["Our DFT code, r²SCAN+rVV10 single point with density of states (46 atoms, 80 k-points, 640-point k-mesh for the density of states): 2.1 min on 16 vCPUs (AMD EPYC)."]}}